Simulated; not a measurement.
{"series": "Si in place of Ga at the dislocations of GaP", "what_changes": "the dislocation", "about": "These values are gathered from the members' own records, and the series may have further members that aren't given here. A pair of members is compared in the methods that have both. The methods disagree on it if two put it in opposite orders, each by more than any stated margin, and it's otherwise too close to tell if one is within that margin. Signs are counted likewise. A percentage is null where the mean size is within the margin. Agreement between methods doesn't show that they're right.", "quantities": [{"quantity": "the binding energy at the best place found, with the Fermi level at mid-gap unless a note says otherwise, in eV (positive for attraction)", "methods_and_checks": ["Plane-wave PAW DFT, on periodic arrays of dislocations 1 to 4 nm apart. r²SCAN relaxed the structures, and the other methods are single points. This kind of calculation missed its small check against measurements. In Si, r²SCAN binds neutral O 44% and neutral B 90% more strongly than measured, and neutral Au 53% more weakly, though measurements average over sites. A weaker check of sites, mostly against images of nitride alloys, passed with 9 of 10: in eight cases in GaN, AlN and diamond (four from one experiment) r²SCAN puts the solute on the observed side of the core, as its size alone would, and in GaN it picks the dislocation that gathers more Al, but not the one that gathers more Mg. Binding energies in other hosts, and the charge levels, are unchecked."], "members": [{"member": "90° Shockley partial (Ga core; double period)", "note": "Its charge is +1 at the core and +1 in the perfect crystal. Its record lists doubts."}, {"member": "90° Shockley partial (P core; double period)", "note": "Its charge is −1 at the core and +1 in the perfect crystal. In r²SCAN the clean cell would itself take up charge at that Fermi level, so the neutral line isn't the true reference there. Its record lists other doubts."}, {"member": "30° Shockley partial (Ga core)", "note": "Its charge is +1 at the core and +1 in the perfect crystal. Its record lists doubts.", "HSE06": 0.71, "dielectric-dependent r²SCAN hybrid": 0.71}, {"member": "30° Shockley partial (P core)", "note": "Its charge is −1 at the core and +1 in the perfect crystal. Its record lists doubts."}, {"member": "perfect 60° dislocation (Ga core)", "note": "Its charge is −1 at the core and +1 in the perfect crystal. Its record lists doubts.", "r²SCAN": 0.86, "HSE06": 0.67, "dielectric-dependent r²SCAN hybrid": 0.8}, {"member": "perfect 60° dislocation (P core)", "note": "Its charge is +1 at the core and +1 in the perfect crystal. Its record lists doubts.", "r²SCAN": 0.6, "HSE06": 0.64}, {"member": "Lomer edge dislocation (Ga core)", "note": "Its charge is +1 at the core and +1 in the perfect crystal. Its record lists doubts.", "r²SCAN": 1.13, "HSE06": 1.19, "dielectric-dependent r²SCAN hybrid": 1.17}, {"member": "Lomer edge dislocation (P core)", "note": "Its charge is +1 at the core and +1 in the perfect crystal. Its record lists doubts.", "r²SCAN": 0.27, "HSE06": 0.3}, {"member": "perfect screw dislocation (glide set)", "note": "Its charge is +1 at the core and +1 in the perfect crystal.", "r²SCAN": 0.19, "HSE06": 0.2, "dielectric-dependent r²SCAN hybrid": 0.2}]}]}